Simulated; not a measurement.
{"formula": "La4GeTe3", "space_group": "I4/mmm", "property": "electric field gradients and quadrupole couplings", "method": {"name": "r²SCAN+rVV10", "program": "dft", "known_error": "In our tests on 74 crystals, 83 quadrupole couplings of various elements lay typically 10% from the measured ones, and within 25% four times in five, though small ones can be far off."}, "notes": ["The gradients are for atoms at rest. Vzz is the tensor's principal value of largest size. A coupling is the size of eQVzz/h, for the isotope's tabulated quadrupole moment Q (Stone, IAEA, INDC(NDS)-0833, 2021). A site's number counts its element's sites in the structure's order.", "Spin–orbit coupling is left out, which can move the gradients at and beside Te. In our tests it moved some heavy elements' by next to nothing, and Bi's in Bi₂Se₃ by over half."], "caution": "Some of these results are doubtful; see the notes after them.", "structure": {"cell": {"a": 6.417, "c": 12.852}, "sites": [["La", "4c", 0, 0.5, 0], ["La", "4e", 0, 0, 0.2365], ["Ge", "2a", 0, 0, 0], ["Te", "2b", 0, 0, 0.5], ["Te", "4d", 0, 0.5, 0.25]], "relaxed_in": "r²SCAN+rVV10", "starting_structure": "a calculated one from the Alexandria database"}, "values": {"sites": {"La1": {"Vzz_1e21_V_per_m2": -6.8, "asymmetry": 0.1, "Vzz_axis": "at right angles to c (towards a neighbouring Ge)", "isotope": "139La", "quadrupole_coupling_size_MHz": 33.9, "highest_NQR_line_MHz": 7.26}, "La2": {"Vzz_1e21_V_per_m2": -3.0, "asymmetry": 0.0, "Vzz_axis": "along c (along its bonds to Ge and Te)", "isotope": "139La", "quadrupole_coupling_size_MHz": 14.9, "highest_NQR_line_MHz": 3.2}, "Ge": {"Vzz_1e21_V_per_m2": -4.31, "asymmetry": 0.0, "isotope": "73Ge", "quadrupole_coupling_size_MHz": 20.4, "highest_NQR_line_MHz": 3.41}, "Te1": {"Vzz_1e21_V_per_m2": 8.14, "asymmetry": 0.0}, "Te2": {"Vzz_1e21_V_per_m2": -1.57, "asymmetry": 0.0}}}, "ground_state": {"method": "r²SCAN+rVV10", "program": "dft", "energy_above_hull_meV_per_atom": 23, "magnetic_order": "none"}, "notes_on_the_results": {"notes": ["At Ge, Te1 and Te2, a coarser mesh of k-points may change the gradient by up to a quarter, or by 0.04 × 10²¹ V/m² where it is small.", "The remaining notes are on the crystal's structure and ground state.", "Another structure of this formula, one from OQMD in space group Cmmm, lies 20 meV per atom below the crystal."]}, "run_times": {"this_property": ["r²SCAN+rVV10 single point with electric field gradients, 2 runs (8 atoms): 13 s (800 k-points) and 16 s (1,600 k-points) on 16 vCPUs (AMD EPYC)."]}}